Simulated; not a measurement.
{"formula": "Zr5VRu4", "space_group": "P4/mmm", "property": "relaxed structure and formation energy", "method": {"name": "r²SCAN", "program": "dft", "known_error": "On magnetic metals in our tests, it missed measured formation enthalpies by 0.08 eV per atom and volumes by 2% on average. Its competing phases and elements may have used any of our builds. Put on one zero, their energies agreed within 0.13 meV per atom in nine of ten, but about one magnetic run in fifty ended in another state."}, "notes": ["A learned potential took the relaxation's first steps, and DFT finished it. No distortion of lower symmetry was looked for, except any that an order of spins or orbitals brings, so the crystal may be unstable against one.", "The hull is built from a list of measured and predicted phases of these elements, in the same method. Most of those were relaxed by a learned potential and then loosely by DFT, which in a few left the potential's cell as it was.", "In our tests the cohesive energies of 22 transition metals missed by 0.4 eV per atom on average, and a compound carries its elements' errors in proportion.", "The states at the Fermi level are averaged over about 0.1 eV.", "A label such as Zr1 counts that element's sites, in the structure's order.", "The formation energy is relative to ω-Zr (lower in r²SCAN than its usual form), bcc V and hcp Ru.", "Our list of phases has no other structure of this formula, so none was compared.", "r²SCAN can give a metal moments that are too large, or that the real one lacks, and can choose the wrong order."], "values": {"formation_energy_eV_per_atom": -0.585, "energy_above_hull_meV_per_atom": 0, "cohesive_energy_eV_per_atom": 6.42, "band_gap_eV": 0.0, "states_at_fermi_level_per_eV_per_atom": 0.31, "unenhanced_sommerfeld_coefficient_mJ_per_K2_per_mol_of_atoms": 0.73, "density_g_per_cm3": 8.55, "volume_Å3_per_atom": 17.69, "magnetic_order": "antiferromagnetic", "kind_of_order_is_decided_in_this_method": true, "net_moment_μB_per_formula_unit": 0.0, "dimensions_of_bonding": 3, "is_polar": false, "nearest_neighbours_Å": {"Zr–Ru": 2.82, "Zr–V": 2.9}, "neighbours": {"Zr1": "8 Ru at 2.83 Å and 6 Zr (2 at 3.25 and 4 at 3.28 Å)", "Zr2": "8 Ru (4 at 2.83 and 4 at 2.84 Å) and 6 Zr (1 at 3.24, 1 at 3.25 and 4 at 3.28 Å)", "Zr3": "4 Ru at 2.82 Å, 4 V at 2.90 Å and 6 Zr (1 at 3.24, 4 at 3.28 and 1 at 3.50 Å)", "V": "8 Zr at 2.90 Å, 4 V at 3.28 Å and 2 Ru at 3.35 Å", "Ru1": "8 Zr at 2.83 Å and 6 Ru (1 at 3.25, 1 at 3.26 and 4 at 3.28 Å)", "Ru2": "8 Zr (4 at 2.82 and 4 at 2.84 Å), 5 Ru (1 at 3.25 and 4 at 3.28 Å) and 1 V at 3.35 Å"}, "lowest_mixture_of_other_formulas": [{"formula": "ZrRu", "space_group": "Pm-3m", "share_of_atoms": 0.733, "formation_energy_eV_per_atom": -0.72, "structure_is_from": "the Materials Project"}, {"formula": "Zr2V3Ru", "space_group": "R-3m", "share_of_atoms": 0.2, "formation_energy_eV_per_atom": -0.284, "structure_is_by_analogy": true}, {"formula": "Zr", "share_of_atoms": 0.067}], "energy_above_that_mixture_meV_per_atom": -1}, "structure": {"cell": {"a": 3.278, "c": 16.468}, "sites": [["Zr", "1a", 0, 0, 0], ["Zr", "2g", 0, 0, 0.1971], ["Zr", "2g", 0, 0, 0.3938], ["V", "1d", 0.5, 0.5, 0.5], ["Ru", "2h", 0.5, 0.5, 0.0989], ["Ru", "2h", 0.5, 0.5, 0.2964]], "relaxed_in": "r²SCAN", "before_relaxation": {"source": "a calculated one from the Alexandria database", "space_group": "P4/mmm", "cell": {"a": 3.269, "c": 16.612}, "sites": [["Zr", "1a", 0, 0, 0], ["Zr", "2g", 0, 0, 0.1989], ["Zr", "2g", 0, 0, 0.3964], ["V", "1d", 0.5, 0.5, 0.5], ["Ru", "2h", 0.5, 0.5, 0.0989], ["Ru", "2h", 0.5, 0.5, 0.2959]]}}, "run_times": {"relaxation_and_ground_state": ["The learned potential PET-OMat, first guess at the structure, which DFT may not use (10 atoms): 8 s on 4 vCPUs (AMD EPYC).", "r²SCAN single point, 5 runs (10 atoms): from 8 s (50 k-points, spin-polarised) to 32 s (484 k-points, spin-polarised) on 4 vCPUs, summing to 87 s.", "r²SCAN single point, 9 runs (spin-polarised): from 13 s (20 atoms, 144 k-points, light settings) to 2.8 min (40 atoms, 256 k-points) on 16 vCPUs, summing to 6.1 min.", "r²SCAN relaxation, 4 runs (spin-polarised): from 8 s (10 atoms, 256 k-points, 5 steps) to 2.3 min (40 atoms, 81 k-points, 5 steps) on 16 vCPUs, summing to 4.3 min.", "r²SCAN single point with band energies (20 atoms, 512 k-points, bands at 85 k-points, spin-polarised): 73 s on 16 vCPUs (Intel Xeon).", "Together these used 3.2 vCPU-hours."]}}